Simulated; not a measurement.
{"formula": "C16H12CoO6", "space_group": "P2_1/c", "property": "orbital make-up of the electronic states", "method": {"name": "r²SCAN+rVV10, with Löwdin's projections of the states", "program": "our DFT code", "known_error": "In our tests on 61 crystals, our DFT code and VASP agreed within 0.05 eV on a centre and 1 point on a share nine times in ten, but another choice of orbitals often changes a share by 10 to 60% of itself, and typically moves a centre by 0.1 eV, or by 0.3 for an early metal's d and 0.7 for a metal's p."}, "notes": ["Our DFT code projects the states on free atoms' orbitals, made orthogonal by Löwdin's method, and our own script averages over energy, so counts and shares are approximate.", "A shell's centre is the mean energy of the middle 80% of its filled states, over all its element's atoms, and its marks are the means around their 10% and 90% points. Its count includes its share of the bonds, so a formally empty shell has one too.", "Energies are from the valence-band top, and states are counted down to −12 eV. A shell may have gaps between its marks, so its centre is a mean and needn't be a level. Weight in a distant band can pull a mark far out, and the centre too.", "The shares of the highest filled and the lowest empty state are means over any states that are degenerate with them. Those within 0.3 eV can differ, since a flatter band nearby can outweigh that state.", "The rest of the states lies in shells that aren't named, such as most elements' outer s, or in no orbital, as between the atoms. Most metals' empty p shells aren't projected on, so their neighbours' counts and shares take in part of that weight.", "The remaining notes are on the crystal's structure and ground state.", "Without a U, the gap in r²SCAN+rVV10 of a compound with moments on an open d shell can be several times too narrow.", "r²SCAN+rVV10 can choose the wrong magnetic order, or give one to a crystal that really has none."], "caution": "Some of these results are doubtful; see the notes after them.", "structure": {"cell": {"a": 11.844, "b": 6.478, "c": 8.604, "beta": 95.05}, "sites": [["Co", "2a", 0, 0, 0], ["H", "4e", 0.0817, 0.0641, 0.4666], ["H", "4e", 0.1815, 0.1552, 0.6188], ["H", "4e", 0.229, 0.0563, 0.4407], ["H", "4e", 0.3124, 0.6063, 0.7263], ["H", "4e", 0.3569, 0.2356, 0.0452], ["H", "4e", 0.4997, 0.6945, 0.8476], ["C", "4e", 0.1137, 0.7166, 0.2508], ["C", "4e", 0.1625, 0.1413, 0.493], ["C", "4e", 0.2267, 0.6419, 0.3215], ["C", "4e", 0.2421, 0.0395, 0.9103], ["C", "4e", 0.3229, 0.7577, 0.2993], ["C", "4e", 0.3488, 0.096, 0.9766], ["C", "4e", 0.4293, 0.7055, 0.3677], ["C", "4e", 0.4442, 0.5281, 0.4603], ["O", "4e", 0.0239, 0.6738, 0.3119], ["O", "4e", 0.1168, 0.6744, 0.6293], ["O", "4e", 0.1485, 0.1577, 0.9243]], "relaxed_in": "r²SCAN+rVV10", "starting_structure": "a measured one from the Crystallography Open Database"}, "values": {"filled_shells": {"Co 3d": {"electrons_per_atom": 7.2, "centre_eV": -1.84, "lower_mark_eV": -5.0, "upper_mark_eV": -0.1}, "H 1s": {"electrons_per_atom": 0.7, "centre_eV": -6.76, "lower_mark_eV": -10.5, "upper_mark_eV": -4.3}, "C 2p": {"electrons_per_atom": 2.6, "centre_eV": -6.2, "lower_mark_eV": -10.2, "upper_mark_eV": -2.3}, "O 2p": {"electrons_per_atom": 4.5, "centre_eV": -5.12, "lower_mark_eV": -9.0, "upper_mark_eV": -2.1}}, "shares_within_0.3_eV_of_the_valence_band_top_percent": {"Co 3d": 88, "O 2p": 8, "C 2p": 2, "the rest": 2}, "shares_within_0.3_eV_of_the_conduction_band_bottom_percent": {"C 2p": 62, "Co 3d": 25, "O 2p": 9, "the rest": 3}, "shares_of_the_highest_filled_state_percent": {"Co 3d": 83, "O 2p": 13, "C 2p": 3, "the rest": 1}, "shares_of_the_lowest_empty_state_percent": {"C 2p": 54, "Co 3d": 34, "O 2p": 9, "the rest": 3}}, "ground_state": {"method": "r²SCAN+rVV10", "program": "our DFT code", "energy_above_hull_meV_per_atom": 219, "magnetic_order": "antiferromagnetic", "kind_of_order_is_decided_in_this_method": false}, "notes_on_the_results": {"notes": ["What a shell has below the lowest energy that is counted, as in the 2s bands of N, O and F, is left out, so its count can be short. That limit may run through a band here, so the marks and centres of H 1s and C 2p may depend on it."]}, "run_times": {"this_property": ["Our DFT code, r²SCAN+rVV10 single point with density of states (70 atoms, 36 k-points, 315-point k-mesh for the density of states, spin-polarised): 23 min on 16 vCPUs (AMD EPYC)."]}}